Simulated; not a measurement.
{"formula": "GaO", "space_group": "Imm2", "property": "second-order optical susceptibility", "method": {"name": "r²SCAN perturbation theory to third order, for the electrons at low frequency with the ions held", "program": "The DFT code, with our own scripts for the figures over directions", "known_error": "In our tests on 17 crystals with gaps over 1.5 eV in r²SCAN, a main entry was typically 15% from the one measured with infrared light and at worst 3 times it, in NaNO₂, and small entries were far rougher."}, "notes": ["The response has local fields but no excitons, and keeps r²SCAN's own gap, which is about 2.6 eV on its k-mesh, though a mesh can miss the band edges.", "d is half of χ⁽²⁾, in Voigt's notation with x, y and z along a, b and c. Symmetry, and Kleinman's at low frequency, gives the entries that aren't listed, and all change sign in the inverted crystal.", "A powder's d is Kurtz and Perry's root mean square over orientations, which ignores phase matching. The largest d is a size, without its sign.", "Miller's ratio is the powder's d over the cube of the mean linear susceptibility.", "The remaining notes are on the crystal's structure and ground state.", "The crystal lies 37 meV per atom above another structure of this formula, one from our own calculations in space group Pbca.", "The gap in r²SCAN is typically 20 to 30% too narrow, by our tests."], "values": {"powder_d_pm_per_V": 2.62, "largest_d_with_pump_and_harmonic_polarised_alike_pm_per_V": 3.47, "light_polarised_for_that_d": "at θ = 56° from z and φ = 0° from x", "d_pm_per_V": {"d31": -3.09, "d32": -2.32, "d33": 0.55}, "refractive_indices_for_light_polarised": {"along a": 2.03, "along b": 2.15, "along c": 1.889}, "miller_ratio_pm_per_V": 0.088}, "structure": {"cell": {"a": 3.082, "b": 8.15, "c": 4.87}, "sites": [["Ga", "4d", 0, 0.1488, 0], ["O", "4d", 0, 0.2507, 0.3504]], "relaxed_in": "r²SCAN", "starting_structure": "a calculated one from the Alexandria database"}, "ground_state": {"method": "r²SCAN", "program": "dft", "energy_above_hull_meV_per_atom": 37, "magnetic_order": "none"}, "run_times": {"this_property": ["r²SCAN DFPT Raman tensors and χ⁽²⁾ with their ground state (4 atoms, 135 k-points, 1,080-point k-mesh for the density and further k-points of its own for the field's response): 92 s on 16 vCPUs (AMD EPYC)."]}}